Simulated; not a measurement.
{"formula": "NaZnP", "space_group": "P4/nmm", "property": "point defect", "of": {"defect": "Pm on Na's site"}, "method": {"name": "r²SCAN supercell at one k-point, searched from several starting structures in PBEsol, corrected for its size, and set against HSE06's band edges, with the 4f electrons of Pm held in the core, as many as Pm³⁺ has", "program": "VASP 6.6.1, with our DFT code for the band edges and the permittivity, and pydefect 0.10.1 for the correction", "known_error": "This sort of defect wasn't checked systematically, but donors' levels deeper than 0.1 eV were 0.4 eV from measured ones on average, and anion vacancies' 0.6 eV; any level at which the 4f shell of Pm gains or loses an electron is missing, and so is any charge that needs one; formation energies were 0.5 eV off for Schottky and Frenkel pairs, nearly all in halides, and a like calculation of neutral oxygen vacancies was 0.8 eV off."}, "notes": ["Charges from +2 to −2 were calculated, in a supercell of 48 atoms whose images lie 10.6 Å apart. There, at one mean-value k-point, away from Γ, VASP relaxed 20 defect structures with PBEsol, and then, with r²SCAN, the best at each charge that the defect held. A relaxation stops, often at its first step in the second functional, once it is predicted to gain under 4 meV more in the first or 8 meV in the second, and that gain is counted. One that runs out of steps may have up to 50 meV left. The size correction (after Kumagai and Oba) uses a static permittivity of 10.8 to 18.2 by axis.", "The 4f electrons of Pm are held in the core, so any band edge, level or trapping that they would bring is left out.", "The remaining notes are on the crystal's structure and ground state.", "A real form can lie above another if it is made at high pressure or temperature. DFT can also misrank two forms, as r²SCAN puts rutile above anatase, and hcp Co above bcc.", "The gap in r²SCAN is typically 20 to 30% too narrow, by our tests."], "caution": "Some of these results are doubtful; see the notes after them.", "values": {"host_band_gap_eV": 1.77, "stable_charges": [2, 1, 0], "further_charges_may_be_stable": true, "transition_levels": [{"charges": "+2/+1", "above_valence_band_eV": 1.22, "below_conduction_band_eV": 0.55}, {"charges": "+1/0", "above_valence_band_eV": null, "below_conduction_band_eV": null}], "formation_energy_with_fermi_level_at_valence_band_top_eV": {"+2": 0.09, "+1": 1.31, "0": 2.99, "-1": 5.35}, "formation_energy_with_fermi_level_in_mid_gap_eV": 1.85, "growth_for_these_energies": {"favours_the_defect": "most", "chemical_potentials_from_elements_at_0_K_eV": {"Pm": -2.91, "Na": -0.84}, "in_equilibrium_with": ["solid NaZn₄P₃ (structure by analogy)", "solid NaZn₁₃ from the Materials Project", "solid PmP (structure by analogy)"]}, "unpaired_electrons_outside_4f_shells": {"+2": 0, "+1": 1, "0": 2}, "capture_of_a_carrier": {"charge_before": 1, "captures": "hole", "zero_phonon_line_eV": 1.22, "relaxation_energy_eV": 0.17, "mean_phonon_energy_meV": null, "huang_rhys_factor": null, "classical_barrier_to_nonradiative_capture_eV": null, "emission_peak_if_radiative_eV": 1.05, "emission_width_at_300_K_eV": 0.22}}, "structure": {"origin_choice": 2, "cell": {"a": 4.03, "c": 6.864}, "sites": [["Na", "2c", 0.25, 0.25, 0.3552], ["Zn", "2a", 0.75, 0.25, 0], ["P", "2c", 0.25, 0.25, 0.7886]], "relaxed_in": "r²SCAN", "starting_structure": "a calculated one from the Materials Project"}, "ground_state": {"method": "r²SCAN", "program": "our DFT code", "energy_above_hull_meV_per_atom": 21, "magnetic_order": "none"}, "notes_on_the_results": {"notes": ["Aligned by the mean electrostatic potential, HSE06's valence-band top lies 0.28 eV below r²SCAN's, and its conduction-band bottom 0.27 eV above r²SCAN's, whose gap is 1.21 eV with the supercell's settings. Unless it is said below, a deep level stays put while those edges move, so its depth changes by that edge's shift.", "It isn't clear whether one of its orbitals shifts with a band edge from r²SCAN to HSE06, which leaves its donor level and its acceptor level unsettled.", "At a charge of +2, it has 5 P at 2.93 to 2.97 Å, 4 Zn at 3.17 Å and 4 Na at 3.64 Å, where Na had 5 P at 2.97 to 3.02 Å, 4 Zn at 3.16 Å and 4 Na at 3.47 Å. At a charge of +1, with one unpaired electron and 61% of the atoms' spin on one Pm, it has 5 P at 2.92 to 2.99 Å, 4 Zn at 3.15 Å and 4 Na at 3.61 Å, where Na had 5 P at 2.97 to 3.02 Å, 4 Zn at 3.16 Å and 4 Na at 3.47 Å. At a charge of 0, with two unpaired electrons and 59% of the atoms' spin on one Pm, it has 5 P at 2.98 to 3.01 Å, 4 Zn at 3.15 Å and 4 Na at 3.54 to 3.56 Å, where Na had 5 P at 2.97 to 3.02 Å, 4 Zn at 3.16 Å and 4 Na at 3.47 Å.", "At a charge of +1 the defect can capture a hole from the valence-band top, which frees 1.22 eV. The atoms then move, by 1.3 amu^½ Å in mass-weighted distance, and give 0.17 eV to phonons, so the emission peaks at 1.05 eV. Of that relaxation, 0.10 eV is the correction for the cell's size, mostly for the ions' polarisation beyond it. The motion and its forces are only those within the cell. They relax too little within the cell for the phonons' energy to be told from noise, but by a classical estimate the band is 0.22 eV wide at half its height at 300 K. As it came, that energy is 27 meV, for a Huang–Rhys factor of 6.5, which is only for information. The two states' parabolas cross 1.6 eV up, which is the classical barrier to capture without light. Any error in HSE06's gap passes into these energies. This isn't the light of a transition within Pm's own d or f shells, which wasn't calculated. With so little relaxation the barrier can't be told from noise either. In our tests in GaN, this method's emission peaks were 0.15 to 0.9 eV too low.", "These numbers aren't settled, and are only for information. Counted from the valence-band top, the runs put the level (+1/0) at 1.68 eV.", "With the Fermi level at the valence-band top, the formation energy is 8.18 eV at a charge of −2. By these runs that charge is never stable, and in a larger cell the defect may not keep it.", "At a charge of −1, where it isn't stable, the last carriers may be the band's own, which only so small a cell holds near the defect. Each charge's spin was chosen at a k-point that splits degenerate levels, and in PBEsol unless another came close there, so a higher one may be the true one. Only the nearest neighbours are listed, so longer bonds may be left out.", "The remaining notes are on the crystal's structure and ground state.", "The crystal lies 21 meV per atom above another structure of this formula, one built by analogy with a form of KZnP, in space group P6_3/mmc."]}, "run_times": {"this_property": ["Our DFT code, r²SCAN single point (6 atoms, 96 k-points): 4 s on 4 vCPUs (AMD EPYC).", "Our DFT code, HSE06 single point with band energies (6 atoms, 128 k-points, bands at 3 k-points): 28 s on 16 vCPUs (AMD EPYC).", "Our DFT code, r²SCAN single point with band energies (6 atoms, 245 k-points, bands at 4 k-points): 4 s on 4 vCPUs (AMD EPYC).", "Our DFT code, r²SCAN DFPT Γ-point phonons, permittivity and Born charges with their ground state (6 atoms, 192 k-points, 1,352-point k-mesh for the density and further k-points of its own for the field's response): 36 s on 16 vCPUs (Intel Xeon).", "pydefect, finite-size charge corrections, 22 runs: 2 to 3 s each on 4 vCPUs, summing to 54 s.", "Its runs, timed or not, include those on the perfect crystal, and any on an element, but not those behind its hull of competing phases."]}}